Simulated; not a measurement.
{"formula": "GePN3", "space_group": "P2_1", "property": "Raman spectrum", "method": {"name": "harmonic modes at Γ, from force constants, Born charges and Raman tensors by perturbation theory in r²SCAN, with Placzek's formula for a powder's areas at 532 nm and 300 K, off resonance", "program": "The DFT code, with our own scripts for the modes, their symmetries and their areas", "known_error": "In our tests on 40 insulators, half of 110 measured Raman lines were met within 1.4%, and nine in ten within 7%; the line of largest area was the one that is measured strongest in 8 of 10 crystals (whose spectra we took from memory), and no efficiency was set against a measured one."}, "notes": ["Strongest means of largest area. Widths aren't calculated, and a narrow line may stand taller.", "Only a few kinds of bond are examined in naming a mode's motion, so it may also stretch others.", "Stability away from Γ wasn't calculated.", "The remaining notes are on the crystal's structure and ground state.", "The gap in r²SCAN is typically 20 to 30% too narrow, by our tests."], "values": {"lines_allowed_by_symmetry": 27, "strongest_line_cm-1": 272, "strongest_line_percent_of_area": 33, "strongest_line_efficiency_1e-9_per_cm_per_sr": 240, "total_efficiency_1e-9_per_cm_per_sr": 720, "lines": [{"frequency_cm-1": 179, "symmetry": "A", "area_percent_of_strongest": 34, "kinetic_energy_and_motion": "Ge 62%, N 30%"}, {"frequency_cm-1": 199, "symmetry": "A", "area_percent_of_strongest": 31, "kinetic_energy_and_motion": "Ge 66%, N 25%"}, {"frequency_cm-1": 232, "symmetry": "B", "area_percent_of_strongest": "<1", "kinetic_energy_and_motion": "N 96%"}, {"frequency_cm-1": 271, "symmetry": "B", "area_percent_of_strongest": 11, "kinetic_energy_and_motion": "Ge 82%"}, {"frequency_cm-1": 272, "symmetry": "A", "area_percent_of_strongest": 100, "kinetic_energy_and_motion": "N 89%"}, {"frequency_cm-1": 293, "symmetry": "A", "area_percent_of_strongest": 7, "kinetic_energy_and_motion": "N 52%, Ge 42%"}, {"frequency_cm-1": 319, "symmetry": "B", "area_percent_of_strongest": 2, "kinetic_energy_and_motion": "N 46%, Ge 37%, P 16%"}, {"frequency_cm-1": 333, "symmetry": "A", "area_percent_of_strongest": 5, "kinetic_energy_and_motion": "N 38%, P 31%, Ge 31%"}, {"frequency_cm-1": 353, "symmetry": "B", "area_percent_of_strongest": 1, "kinetic_energy_and_motion": "N 76%, Ge 20%"}, {"frequency_cm-1": 378, "symmetry": "A", "area_percent_of_strongest": 2, "kinetic_energy_and_motion": "N 77%, P 17%"}, {"frequency_cm-1": 450, "symmetry": "B", "area_percent_of_strongest": 1, "kinetic_energy_and_motion": "N 80%"}, {"frequency_cm-1": 452, "symmetry": "A", "area_percent_of_strongest": 4, "kinetic_energy_and_motion": "N 60%, P 32%"}, {"frequency_cm-1": 492, "symmetry": "B", "area_percent_of_strongest": "<1", "kinetic_energy_and_motion": "P 41%, N 38%, Ge 21%"}, {"frequency_cm-1": 548, "symmetry": "A", "area_percent_of_strongest": 2, "kinetic_energy_and_motion": "P 61%, N 34%"}, {"frequency_cm-1": 620, "symmetry": "B", "area_percent_of_strongest": "<1", "kinetic_energy_and_motion": "P 66%, N 26%"}, {"frequency_cm-1": 657, "symmetry": "A", "area_percent_of_strongest": 56, "kinetic_energy_and_motion": "N 45%, P 34%, Ge 20%"}, {"frequency_cm-1": 662, "symmetry": "B", "area_percent_of_strongest": 2, "kinetic_energy_and_motion": "N 49%, P 38%"}, {"frequency_cm-1": 760, "symmetry": "A", "area_percent_of_strongest": 14, "kinetic_energy_and_motion": "N 83%, P 16%; stretches P–N"}, {"frequency_cm-1": 802, "symmetry": "B", "area_percent_of_strongest": 4, "kinetic_energy_and_motion": "N 87%"}, {"frequency_cm-1": 804, "symmetry": "A", "area_percent_of_strongest": 5, "kinetic_energy_and_motion": "N 84%"}, {"frequency_cm-1": 849, "symmetry": "B", "area_percent_of_strongest": "<1", "kinetic_energy_and_motion": "N 72%, P 27%; stretches P–N"}, {"frequency_cm-1": 923, "symmetry": "B", "area_percent_of_strongest": "<1", "kinetic_energy_and_motion": "N 88%; stretches P–N"}, {"frequency_cm-1": 927, "symmetry": "A", "area_percent_of_strongest": 2, "kinetic_energy_and_motion": "N 90%; stretches P–N"}, {"frequency_cm-1": 977, "symmetry": "A", "area_percent_of_strongest": 6, "kinetic_energy_and_motion": "N 83%, P 17%; stretches P–N"}, {"frequency_cm-1": 982, "symmetry": "B", "area_percent_of_strongest": 1, "kinetic_energy_and_motion": "N 90%; stretches P–N"}, {"frequency_cm-1": 1221, "symmetry": "B", "area_percent_of_strongest": "<1", "kinetic_energy_and_motion": "N 83%, P 16%; stretches P–N"}, {"frequency_cm-1": 1233, "symmetry": "A", "area_percent_of_strongest": 7, "kinetic_energy_and_motion": "N 81%, P 18%; stretches P–N"}], "optical_modes_by_where_symmetry_allows_them": {"Raman and infrared": "14A + 13B"}, "mean_electronic_permittivity": 4.36}, "structure": {"cell": {"a": 5.356, "b": 4.762, "c": 5.384, "beta": 119.51}, "sites": [["Ge", "2a", 0.1813, 0, 0.1927], ["P", "2a", 0.4927, 0.511, 0.1578], ["N", "2a", 0.1746, 0.633, 0.0823], ["N", "2a", 0.2664, 0.0923, 0.5392], ["N", "2a", 0.4295, 0.1683, 0.0763]], "relaxed_in": "r²SCAN", "starting_structure": "a calculated one, made by putting other elements into a structure from the Materials Project or the Crystallography Open Database and relaxing it with the learned potential PET-OMat"}, "ground_state": {"method": "r²SCAN", "program": "dft", "energy_above_hull_meV_per_atom": 24, "magnetic_order": "none"}, "notes_on_the_results": {"notes": ["In the vibration at 272 cm⁻¹, with the largest move of an atom taken as 0.1 Å, the first-order changes of length include +0.01 to +0.02 Å for Ge–N (1.74 to 1.90 Å long).", "For the three strongest lines, the sites with at least 15% of the kinetic energy are: N1 (50%), N2 (23%) and N3 (16%) in the A line at 272 cm⁻¹; P (34%), N2 (33%) and Ge (20%) in the A line at 657 cm⁻¹; Ge (62%) and N2 (23%) in the A line at 179 cm⁻¹. An element's sites are numbered in the structure's order.", "Polar modes are given at their transverse frequencies, with only the Raman area that is scattered within about 15 cm⁻¹ of those. Their longitudinal and oblique waves scatter at other frequencies, up to 1342 cm⁻¹, and are left out of the lines, the total and the shares."]}, "run_times": {"this_property": ["r²SCAN DFPT Γ-point phonons, permittivity and Born charges with their ground state (10 atoms, 96 k-points, further k-points of its own for the field's response): 18 s on 16 vCPUs (AMD EPYC).", "r²SCAN DFPT Raman tensors and χ⁽²⁾ with their ground state (10 atoms, 36 k-points, 80-point k-mesh for the density and further k-points of its own for the field's response): 41 s on 16 vCPUs (AMD EPYC).", "Together these used 16 vCPU-minutes."]}}